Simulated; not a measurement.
{"formula": "Mg2CdZnS4", "space_group": "I-42m", "property": "point defect", "of": {"defect": "Li on Zn's site"}, "method": {"name": "r²SCAN supercell at one k-point, searched from several starting structures in PBEsol, corrected for its size, and set against HSE06's band edges", "program": "VASP 6.6.1, with our DFT code for the band edges and the permittivity, and pydefect 0.10.1 for the correction", "known_error": "Twenty-four acceptors' levels were 0.26 eV from measured ones on average, and mostly too deep, and localised holes were up to 0.8 eV too deep; formation energies were 0.5 eV off for Schottky and Frenkel pairs, nearly all in halides, and a like calculation of neutral oxygen vacancies was 0.8 eV off."}, "notes": ["Charges from +1 to −1 were calculated, in a supercell of 48 atoms whose images lie 10.6 Å apart. There, at one mean-value k-point, away from Γ, VASP relaxed ten defect structures with PBEsol, and then, with r²SCAN, the best at each charge that the defect held. A relaxation stops, often at its first step in the second functional, once it is predicted to gain under 4 meV more in the first or 8 meV in the second, and that gain is counted. One that runs out of steps may have up to 50 meV left. The size correction (after Kumagai and Oba) uses a static permittivity of 7.4 to 7.5 by axis.", "The remaining notes are on the crystal's structure and ground state.", "The gap in r²SCAN is typically 20 to 30% too narrow, by our tests."], "caution": "Some of these results are doubtful; see the notes after them.", "values": {"host_band_gap_eV": 3.46, "stable_charges": [1, 0, -1], "transition_levels": [{"charges": "+1/0", "above_valence_band_eV": null, "below_conduction_band_eV": null}, {"charges": "0/-1", "above_valence_band_eV": 0.82, "below_conduction_band_eV": 2.64, "kind": "hole localised at the defect"}], "formation_energy_with_fermi_level_at_valence_band_top_eV": {"+1": 0.71, "0": 1.21, "-1": 2.02}, "formation_energy_with_fermi_level_in_mid_gap_eV": 0.3, "growth_for_these_energies": {"favours_the_defect": "most", "chemical_potentials_from_elements_at_0_K_eV": {"Li": -2.27, "Zn": -1.96}, "in_equilibrium_with": ["the phases into which the crystal would decompose, in its place", "elemental S", "solid ZnS from the Materials Project", "solid Li₂S from the Materials Project"]}, "unpaired_electrons": {"+1": 0, "0": 1, "-1": 0}, "capture_of_a_carrier": {"charge_before": 0, "captures": "electron", "zero_phonon_line_eV": 2.64, "relaxation_energy_eV": 0.75, "mean_phonon_energy_meV": 29, "huang_rhys_factor": 26.4, "classical_barrier_to_nonradiative_capture_eV": 1.18, "emission_peak_if_radiative_eV": 1.88, "emission_width_at_300_K_eV": 0.49}}, "structure": {"cell": {"a": 5.669, "c": 11.184}, "sites": [["Mg", "4d", 0, 0.5, 0.25], ["Cd", "2a", 0, 0, 0], ["Zn", "2b", 0, 0, 0.5], ["S", "8i", 0.2348, 0.2348, 0.3748]], "relaxed_in": "r²SCAN", "starting_structure": "a calculated one from the Alexandria database"}, "ground_state": {"method": "r²SCAN", "program": "our DFT code", "energy_above_hull_meV_per_atom": 22, "magnetic_order": "none"}, "notes_on_the_results": {"notes": ["Aligned by the mean electrostatic potential, HSE06's valence-band top lies 0.44 eV below r²SCAN's, and its conduction-band bottom 0.12 eV above r²SCAN's, whose gap is 2.90 eV with the supercell's settings. Unless it is said below, a deep level stays put while those edges move, so its depth changes by that edge's shift.", "The level (+1/0) isn't settled, since if the localised hole comes out too deep, it comes out too near the valence band. The crossing (+1/−1) doesn't depend on that, and lies 0.66 eV above the valence-band top. At the level (0/−1) the hole is localised on a single S (one with 1 Cd, 1 Li and 2 Mg neighbours). Its energy is taken from the orbital that it empties, in the distorted cell with that orbital filled, since r²SCAN would spread it out, and moves with the valence-band top from r²SCAN to HSE06.", "At a charge of −1, it has 4 S at 2.41 Å, where Zn had 4 S at 2.35 Å. At a charge of +1, it has 4 S at 2.29 to 2.42 Å, where Zn had 4 S at 2.35 Å, and lies 0.4 Å off the site, and 2 S atoms have moved 0.9 Å off their sites, and two S have formed a bond of 2.12 Å. At a charge of 0 the defect has the localised hole. 72% of its orbital is on one S. The S's 2 bonds to Mg, of 2.40 Å, lengthen by 0.08 Å, its bond to Li, of 2.41 Å, lengthens by 0.62 Å, and its bond to Cd, of 2.50 Å, lengthens by 0.09 Å. The S moves 0.38 Å relative to those neighbours.", "These energies put the crystal 22 meV per atom above its competing phases of other formulas, which is within the functional's error, so it is taken as level with them, which narrows the chemical potentials' range or fixes them.", "At a charge of 0 the defect can capture an electron from the conduction-band bottom, which frees 2.64 eV. The atoms then move, by 3.3 amu^½ Å in mass-weighted distance, and give 0.75 eV to phonons, so the emission peaks at 1.88 eV. Of that relaxation, 0.16 eV is the correction for the cell's size, mostly for the ions' polarisation beyond it. The motion and its forces are only those within the cell. By the forces that set off that motion, the phonons' mean energy is 29 meV, and so the Huang–Rhys factor is 26. That makes the band 0.35 eV wide at half its height in the cold, and 0.49 eV at 300 K. The two states' parabolas cross 1.2 eV up, which is the classical barrier to capture without light. Any error in HSE06's gap passes into these energies. Stiff modes rule the phonons' mean energy, so the Huang–Rhys factor is a lower bound. In our tests in GaN, this method's emission peaks were 0.15 to 0.9 eV too low.", "These numbers aren't settled, and are only for information. Counted from the valence-band top, the runs put the level (+1/0) at 0.49 eV.", "With the Fermi level less than 1.43 eV below the conduction-band bottom its energy is below zero, so it would form until it had pushed the Fermi level back.", "The charge 0 is stable by only 0.16 eV, which is within this method's error, so it may not be stable at all. This Li has no valence electron left to give once the defect's charge is −1, so at +1 the further holes are on the host's atoms. Only the nearest neighbours are listed, so longer bonds may be left out. HSE06 often makes so wide a gap too narrow, by a few tenths of an eV or, in the widest, by over 2 eV, so levels may lie further from one edge or both than is given, and one just inside the true gap may be missed. The edges' error also passes into the formation energies of charged states, and of those with a shallow or localised carrier."]}, "run_times": {"this_property": ["Our DFT code, r²SCAN single point (8 atoms, 75 k-points): 8 s on 4 vCPUs (AMD EPYC).", "Our DFT code, HSE06 single point (8 atoms, 75 k-points): 28 s on 16 vCPUs (AMD EPYC).", "Our DFT code, r²SCAN single point with band energies (8 atoms, 5×5×5 k-mesh, bands at 4 k-points): 10 s on 4 vCPUs (AMD EPYC).", "Our DFT code, r²SCAN DFPT Γ-point phonons, permittivity and Born charges with their ground state (8 atoms, 75 k-points, further k-points of its own for the field's response): 15 s on 16 vCPUs (AMD EPYC).", "pydefect, finite-size charge corrections, 13 runs: 2 to 3 s each on 4 vCPUs (Intel Xeon), summing to 32 s.", "Its runs, timed or not, include those on the perfect crystal, and any on an element, but not those behind its hull of competing phases."]}}